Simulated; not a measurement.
{"formula": "CH7ClCuN2O6", "space_group": "Pnma", "property": "band gap", "method": {"name": "HSE06, without phonons or spin–orbit coupling", "program": "dft", "known_error": "In our tests on nine magnetic oxides of copper, HSE06's gap was always wider than the measured one, by 1.4 eV on average."}, "notes": ["Excitations within a partly filled d shell can absorb light far below this gap.", "Coordinates of k are in the reciprocal axes of the conventional cell.", "The remaining notes are on the crystal's structure and ground state.", "r²SCAN+rVV10 can choose the wrong magnetic order, or give one to a crystal that really has none."], "values": {"band_gap_eV": 4.13, "gap_type": "indirect", "valence_top_at": "zone-boundary point k = (0, 0.5, 0.5)", "conduction_bottom_at": "zone-boundary point k = (0.5, 0, 0.5)", "least_direct_gap_eV": 4.24, "least_direct_gap_at": "Γ", "sizes_of_the_largest_moments_within_atomic_spheres_μB": {"Cu": 0.73}}, "structure": {"cell": {"a": 7.299, "b": 7.691, "c": 12.208}, "sites": [["Cu", "4c", 0.179, 0.25, 0.1386], ["C", "4c", 0.3188, 0.25, 0.3533], ["O", "4c", 0.3726, 0.25, 0.2549], ["O", "4c", 0.4258, 0.25, 0.0004], ["O", "4c", 0.4288, 0.25, 0.433], ["O", "4c", 0.4916, 0.25, 0.8104], ["O", "8d", 0.2339, 0.0962, 0.8774], ["N", "8d", 0.1814, 0.5055, 0.1305], ["H", "4c", 0.1717, 0.25, 0.3715], ["H", "8d", 0.0795, 0.5597, 0.1761], ["H", "8d", 0.162, 0.548, 0.0522], ["H", "8d", 0.1988, 0.0573, 0.6578], ["Cl", "4c", 0.3447, 0.25, 0.8916]], "relaxed_in": "r²SCAN+rVV10", "starting_structure": "a measured one from the Crystallography Open Database"}, "ground_state": {"method": "r²SCAN+rVV10", "program": "dft", "energy_above_hull_meV_per_atom": 464, "band_gap_eV": 1.82, "magnetic_order": "antiferromagnetic"}, "run_times": {"this_property": ["HSE06 single point with band energies (72 atoms, 18 k-points, bands at 6 k-points, spin-polarised): 2.1 min on 32 vCPUs (AMD EPYC)."]}}